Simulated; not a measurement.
{"material": "amorphous Zr₅₀Ta₂₈Nb₂₂ oxide", "nominal_atomic_percent": {"Nb": 6.77, "O": 69.23, "Ta": 8.62, "Zr": 15.38}, "how_its_cells_were_made": "The learned potential PET-MAD-S 1.6 cooled 6 melts of about 104 atoms (starting temperature 3700 to 4500 K) at 82 to 99 K/ps, with its pressure corrected to DFT's, to 45% of their starting temperature, and then to 300 K in a few ps. VASP, in r²SCAN+rVV10 without spin, then relaxed each glass's atoms and volume at 0 K. Springs kept the hot anions from pairing. So fast a quench leaves more disorder than a real glass has, and the composition may really crystallise or unmix.", "cell": "Number 1 of 6. One cell's values scatter about the glass's.", "atoms_in_the_cell": {"Nb": 7, "O": 70, "Ta": 9, "Zr": 15}, "structure": {"method": "A learned potential's quench, last relaxed in r²SCAN+rVV10 by our DFT code.", "cubic_cell_side_angstrom": 10.953, "positions_angstrom": {"Nb": [[1.12, 9.86, 5.87], [3.89, 6.71, 8.19], [3.24, 5.71, 4.09], [0.69, 7.89, 8.96], [6.6, 10.74, 9.0], [3.95, 0.35, 6.74], [7.46, 9.0, 2.26]], "O": [[5.31, 5.17, 8.3], [6.41, 5.26, 5.81], [3.87, 4.3, 5.2], [1.48, 3.18, 5.88], [4.05, 2.64, 3.1], [8.7, 3.0, 4.82], [0.63, 9.16, 7.49], [4.79, 0.08, 9.4], [1.86, 2.75, 9.08], [4.85, 5.3, 1.09], [5.79, 8.11, 1.68], [6.17, 2.27, 1.89], [0.46, 2.29, 3.22], [10.61, 4.64, 4.34], [9.43, 2.28, 7.31], [8.4, 3.46, 1.83], [8.19, 6.88, 4.93], [4.91, 6.64, 3.9], [2.96, 9.79, 5.85], [0.11, 3.92, 7.8], [6.1, 2.51, 5.35], [4.56, 3.31, 10.34], [9.11, 9.2, 5.82], [8.25, 9.22, 0.62], [9.53, 8.17, 8.55], [10.88, 9.01, 10.35], [4.41, 10.78, 2.64], [6.94, 9.02, 9.37], [0.52, 0.67, 5.75], [9.28, 5.02, 6.63], [5.53, 10.28, 6.97], [7.64, 3.79, 10.05], [7.31, 0.48, 4.9], [2.02, 0.52, 3.23], [9.15, 1.39, 3.01], [6.58, 8.91, 4.39], [2.0, 4.36, 0.41], [10.54, 4.57, 1.78], [9.95, 6.63, 0.24], [2.61, 8.04, 8.53], [3.36, 1.59, 0.82], [1.46, 6.64, 10.4], [7.44, 0.76, 10.31], [7.75, 0.26, 7.4], [2.32, 4.37, 3.03], [7.0, 10.9, 2.34], [2.84, 6.71, 2.17], [10.81, 0.71, 8.97], [7.01, 8.02, 6.85], [10.06, 0.8, 0.84], [8.37, 7.39, 2.64], [9.23, 9.63, 3.17], [3.85, 1.22, 5.13], [10.14, 4.15, 9.94], [2.12, 0.13, 10.47], [4.61, 6.92, 10.07], [7.32, 6.21, 0.12], [2.69, 5.31, 8.02], [3.38, 9.02, 0.86], [0.08, 7.11, 2.9], [2.03, 6.32, 5.26], [2.41, 0.61, 7.79], [10.58, 7.11, 5.67], [4.49, 2.1, 7.67], [8.32, 5.92, 8.68], [7.23, 3.28, 7.49], [4.61, 7.16, 6.54], [0.42, 9.32, 4.23], [0.27, 6.3, 8.09], [0.96, 10.15, 1.51]], "Ta": [[0.24, 10.84, 10.58], [7.86, 2.0, 6.11], [6.22, 6.99, 5.28], [9.75, 7.88, 4.0], [7.36, 9.79, 5.95], [4.26, 7.36, 0.99], [8.95, 4.08, 8.28], [9.82, 3.33, 3.23], [2.87, 10.8, 1.57]], "Zr": [[5.9, 4.9, 10.2], [1.24, 4.68, 9.43], [0.62, 1.94, 7.5], [8.93, 7.04, 6.95], [3.47, 1.63, 9.61], [5.58, 1.25, 3.47], [2.33, 2.46, 4.19], [7.9, 1.44, 1.28], [5.24, 3.8, 6.66], [3.69, 3.6, 1.31], [0.43, 5.13, 6.07], [10.81, 0.16, 2.93], [8.9, 4.87, 0.45], [8.49, 7.72, 10.22], [0.89, 6.06, 1.4]]}}, "density": {"method": "The volume that VASP's r²SCAN+rVV10 gave after the learned potential's quench.", "known_error": "It was 4% from the measured density (root mean square) in 45 oxide glasses and dense films.", "g_per_cm3": 6.02}, "thermal_conductivity": {"method": "Calculated by the harmonic theory of Allen and Feldman, in r²SCAN+rVV10 without spin, by our plane-wave PAW DFT code. That relaxed the cell's atoms again at its volume, to 0.003 eV/Å, and found its force constants by perturbation theory, at 500 eV and Γ. They were interpolated to 4×4×4 wavevectors, with the long-ranged forces of the Born charges. A mode's diffusivity sums its couplings to the others by the heat flux, and we gave that sum's delta function a Gaussian's standard deviation of 1.1 meV, which is four spacings of the lower half of the modes. The modes have Bose–Einstein statistics, and the structure is frozen at every temperature. Anharmonicity, the long free paths of sound waves, any electrons' heat and a film's interfaces are left out.", "known_error": "It usually reads low, and it failed its check on films. For about 55 bulk oxide glasses at room temperature, it gave a median 0.8 of the measured value, and 0.65 to 1.1 for eight in ten. About a quarter of those were measured as diffusivities, which we multiplied by our own heat capacities. For 19 oxide and nitride films the median was 0.8 too, but that range was 0.5 to 1.6, and it predicted the changes between one laboratory's films no better than assuming none. In–Zn and In–Ga–Zn oxides read 0.45 to 0.75, and no oxide of Hf or Zr could be checked. Other temperatures are nearly unchecked, and the cold values can be much lower still, as Si₃N₄'s was at 100 K.", "at_300_k_w_per_m_k": 0.83, "along_x_y_and_z_at_300_k_w_per_m_k": [0.872, 0.772, 0.847], "by_temperature_w_per_m_k": {"100 K": 0.402, "150 K": 0.563, "200 K": 0.681, "250 K": 0.768, "300 K": 0.83, "400 K": 0.911, "500 K": 0.956, "600 K": 0.984}}, "dielectric_response": {"method": "Perturbation theory in r²SCAN+rVV10 by our DFT code, on a shifted 2×2×2 mesh, with the ions' part from the harmonic modes at Γ. One soft mode can dominate that part in a cell.", "known_error": "These weren't themselves checked against measurements. In 356 oxide cells both constants were a median 2% above those of a method in VASP, whose static constant erred by about 25% against measured oxides. That one was 1.6 to 1.8 times too high for five of nine films with much La or Zr, and only 0.4 to 0.6 of the four highest measured constants, those of Nb₂O₅, SrTa₂O₆, LaLuO₃ and a bismuth borate.", "electronic_dielectric_constant": 4.63, "static_dielectric_constant": 20.2, "mean_born_charges_e": {"Nb": 5.79, "O": -2.51, "Ta": 6.1, "Zr": 5.34}}, "run_times": ["r²SCAN+rVV10 relaxation, perturbation theory with a field and Allen–Feldman sums in our DFT code (101 atoms): 555 s on 16 vCPUs (AMD EPYC)."]}